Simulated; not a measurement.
{"formula": "Hf2Ni6Al", "space_group": "P-3m1", "property": "Bader charges", "method": {"name": "r²SCAN, with Bader's analysis of the density", "program": "our DFT code", "known_error": "In our tests on over 100 crystals, our DFT code's and VASP's mean charges of an element differed by 0.01 e in the median, and by about 0.3 e at most, in perchlorates, where our DFT code's match a calculation with all the electrons."}, "notes": ["A Bader charge is not an oxidation state: in a salt it's usually smaller, and in an alloy it also counts how the atoms share the space.", "Our own script averages the atoms' charges, and gives any maximum of the density on a bond between two like atoms of a non-metal or metalloid to those atoms.", "Electrons between the atoms, as in an electride, count as an atom's unless the density has a maximum there.", "The values leave out spin–orbit coupling."], "structure": {"cell": {"a": 5.023, "c": 5.386}, "sites": [["Hf", "2d", "1/3", "2/3", 0.1596], ["Ni", "6i", 0.1754, 0.8246, 0.6724], ["Al", "1a", 0, 0, 0]], "relaxed_in": "r²SCAN", "starting_structure": "a calculated one from the Alexandria database"}, "values": {"mean_charges_e": {"Hf": 1.68, "Ni": -0.87, "Al": 1.83}, "mean_basin_volumes_Å3": {"Hf": 13.2, "Ni": 14.2, "Al": 5.8}}, "ground_state": {"method": "r²SCAN", "program": "our DFT code", "energy_above_hull_meV_per_atom": 94, "magnetic_order": "none"}, "run_times": {"this_property": ["Our DFT code, r²SCAN single point with Bader charges (9 atoms, 900 k-points): 20 s on 4 vCPUs (AMD EPYC)."]}}